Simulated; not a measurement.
{"formula": "Mg6SeS5", "space_group": "C2/m", "property": "surface energy and band edges", "of": {"face": "(1 0 -1)", "termination": "Mg6SeS5, with Mg6SeS5 at 2.62 Å beneath it as cut"}, "method": {"name": "r²SCAN on a slab, with HSE06 for the band edges that are marked so", "program": "dft", "known_error": "In our tests on ten faces, ionisation energies were on average 0.4 eV off in HSE06 and 0.8 in r²SCAN, and up to 1.1 and 1.7 too low (MgO), and seven faces' affinities 0.3 and 0.4 eV off on average, and up to 0.9 and 1.2; the surface energy is untested."}, "notes": ["The band edges are the crystal's own, and leave out the face's states in the gap.", "The cut breaks 12.1 Mg–S (2.57 to 2.64 Å) and 2.4 Mg–Se (2.68 Å) bonds per nm², for the two new faces together.", "The slab is bare and stoichiometric. A learned potential (PET-OMat) chose its cut and starting positions, from which r²SCAN relaxed it, with its middle held. A reconstruction may have been missed.", "The remaining notes are on the crystal's structure and ground state.", "The gap in r²SCAN is typically 20 to 30% too narrow, by our tests."], "values": {"surface_energy_J_per_m2": 0.47, "ionisation_energy_eV": 5.45, "electron_affinity_eV": 2.22, "ionisation_energy_hse06_eV": 5.78, "electron_affinity_hse06_eV": 2.24, "gap_at_face_eV": 3.09, "empty_surface_states_below_conduction_bottom_eV": 0.14, "tensile_surface_stress_averaged_over_directions_N_per_m": 1.7, "outer_atoms_move_out_from_slab_middle_A": {"Mg": -0.12, "S": 0.05, "Se": 0.21}}, "structure": {"cell": {"a": 6.43, "b": 11.138, "c": 6.428, "beta": 109.47}, "sites": [["Mg", "4i", 0.2568, 0, 0.7463], ["Mg", "8j", 0.245, 0.3293, 0.7475], ["Se", "2a", 0, 0, 0], ["S", "2d", 0, 0.5, 0.5], ["S", "4g", 0, 0.3336, 0], ["S", "4h", 0, 0.1667, 0.5]], "relaxed_in": "r²SCAN", "starting_structure": "a calculated one from the Alexandria database", "slab": {"atoms": 72, "thickness_A": 15.7, "surface_cell": {"a": 7.42, "b": 11.14, "gamma": 90.0}}}, "ground_state": {"method": "r²SCAN", "program": "dft", "energy_above_hull_meV_per_atom": 9, "magnetic_order": "none"}, "run_times": {"this_property": ["The learned potential PET-OMat, first guess at the structure, which DFT may not use (12 atoms): 10 s on 4 vCPUs (AMD EPYC).", "The learned potential PET-OMat, screening and relaxations of candidate slabs, 3 runs (at most 128 atoms): from 28 s (1 face) to 4.5 min (17 faces) on 16 vCPUs (AMD EPYC), summing to 5.5 min.", "r²SCAN relaxation in a fixed cell, 6 runs (cell with vacuum): from 15 s (36 atoms, 6 k-points, 5 steps) to 52 s (72 atoms, 4 k-points, 4 steps) on 16 vCPUs (AMD EPYC), summing to 2.7 min.", "r²SCAN single point, 7 runs (cell with vacuum): from 12 s (48 atoms, 4 k-points) to 37 s (72 atoms, 6 k-points) on 16 vCPUs (AMD EPYC), summing to 2.5 min.", "r²SCAN single point, 5 runs: from 7 s (12 atoms, 60 k-points) to 38 s (48 atoms, 4 k-points, cell with vacuum) on 4 vCPUs (AMD EPYC), summing to 95 s.", "r²SCAN single point with band energies, 3 runs (cell with vacuum): from 42 s (60 atoms, 12 k-points, bands at 17 k-points) to 46 s (72 atoms, 6 k-points, bands at 17 k-points) on 16 vCPUs (AMD EPYC), summing to 2.2 min.", "r²SCAN single point with band energies, 2 runs (12 atoms, bands at 1 k-point): 5 s (3×3×3 k-mesh) and 8 s (36 k-points) on 4 vCPUs (AMD EPYC).", "HSE06 single point with band energies (12 atoms, 3×3×3 k-mesh, bands at 3 k-points): 12 s on 16 vCPUs (AMD EPYC).", "HSE06 single point, 3 runs (4 k-points, cell with vacuum): from 9.8 min (36 atoms) to 19 min (48 atoms) on 16 vCPUs (AMD EPYC), summing to 46 min.", "Together these used 16 vCPU-hours.", "These runs were for 3 cuts of its faces together."]}}